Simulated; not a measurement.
{"formula": "Sc2FeGeSi", "space_group": "C2/m", "property": "electric field gradients and quadrupole couplings", "method": {"name": "r²SCAN", "program": "dft", "known_error": "In our tests on 74 crystals, none a known magnet or with a U, 83 quadrupole couplings lay typically 10% from the measured ones, but small ones can be far off, and in four salts with nearly degenerate d orbitals Fe's Mössbauer splittings were mostly 1.6 to 3 times too large."}, "notes": ["The gradients are for atoms at rest. Vzz is the tensor's principal value of largest size. A coupling is the size of eQVzz/h, for the isotope's tabulated quadrupole moment Q (Stone, IAEA, INDC(NDS)-0833, 2021). A site's number counts its element's sites in the structure's order.", "The gradients are those of the magnetic state, whose order, uneven filling of the orbitals or slight distortion can give a site a gradient or an asymmetry that the structure's symmetry forbids. Where it makes a site's atoms differ, the largest is given. An NQR line leaves out the hyperfine field of that order, which would split it.", "The remaining notes are on the crystal's structure and ground state.", "r²SCAN puts the magnetic metals Cr, Fe and Co too low in energy beside many of their compounds, so one that has been made can seem unstable, most of all where that element is among its competing phases.", "r²SCAN can give a metal moments that are too large, or that the real one lacks, and can choose the wrong order."], "caution": "Some of these results are doubtful; see the notes after them.", "structure": {"cell": {"a": 10.036, "b": 4.038, "c": 9.537, "beta": 117.83}, "sites": [["Sc", "4i", 0.0039, 0, 0.3258], ["Sc", "4i", 0.184, 0, 0.1021], ["Fe", "4i", 0.2803, 0, 0.6414], ["Ge", "4i", 0.3536, 0, 0.4297], ["Si", "4i", 0.4874, 0, 0.1198]], "relaxed_in": "r²SCAN", "starting_structure": "a calculated one from the Open Quantum Materials Database"}, "values": {"sites": {"Sc1": {"Vzz_1e21_V_per_m2": -1.1, "asymmetry": 0.34, "Vzz_axis": "at 64° to its shortest bond (to Si)", "isotope": "45Sc", "quadrupole_coupling_size_MHz": 5.84, "highest_NQR_line_MHz": 1.24}, "Sc2": {"Vzz_1e21_V_per_m2": -1.55, "asymmetry": 0.2, "Vzz_axis": "towards a neighbouring Ge", "isotope": "45Sc", "quadrupole_coupling_size_MHz": 8.24, "highest_NQR_line_MHz": 1.76}, "Fe": {"Vzz_1e21_V_per_m2": 3.62, "asymmetry": 0.66}, "Ge": {"Vzz_1e21_V_per_m2": 8.63, "asymmetry": 0.83, "isotope": "73Ge", "quadrupole_coupling_size_MHz": 40.9, "highest_NQR_line_MHz": 6.42}, "Si": {"Vzz_1e21_V_per_m2": 2.47, "asymmetry": 0.21}}}, "ground_state": {"method": "r²SCAN", "program": "dft", "energy_above_hull_meV_per_atom": 79, "magnetic_order": "antiferromagnetic"}, "notes_on_the_results": {"notes": ["At Fe, Ge and Si, a coarser mesh of k-points may change the gradient by up to a quarter, or by 0.04 × 10²¹ V/m² where it is small.", "Where the asymmetry is near 1, Vzz's sign and axis say little.", "The remaining notes are on the crystal's structure and ground state.", "In its magnetic order, a distortion shifts atoms by up to 0.04 Å, which is averaged out in the structure that is given."]}, "run_times": {"this_property": ["r²SCAN single point with electric field gradients, 2 runs (20 atoms, spin-polarised): 1.8 min (270 k-points) and 4.0 min (576 k-points) on 16 vCPUs (Intel Xeon)."]}}